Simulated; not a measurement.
{"formula": "CsAuCl4", "space_group": "C2/c", "property": "surface energy and band edges", "of": {"face": "(1 1 1)", "termination": "Cl, with Cl at 0.30 Å, Cl at 0.84 Å, Cl at 1.16 Å and Cs at 1.35 Å beneath it as cut"}, "method": {"name": "r²SCAN+rVV10 on a slab, with HSE06 for the band edges that are marked so", "program": "dft", "known_error": "In our tests on ten faces, ionisation energies were on average 0.4 eV off in HSE06 and 0.8 in r²SCAN, and up to 1.1 and 1.7 too low (MgO), and seven faces' affinities 0.3 and 0.4 eV off on average, and up to 0.9 and 1.2; the surface energy is untested."}, "notes": ["The cut breaks 9.8 Cs–Cl (3.52 to 4.05 Å) bonds per nm², for the two new faces together.", "The slab is bare and stoichiometric. A learned potential (PET-OMat) chose its cut and starting positions, from which r²SCAN+rVV10 relaxed it, with its middle held. A reconstruction may have been missed.", "The values leave out spin–orbit coupling.", "The remaining notes are on the crystal's structure and ground state.", "In our tests on compounds of Rh, Ir, Pd, Pt or Au with oxygen or a halogen, the gap in r²SCAN+rVV10 was typically 30 to 50% narrower than HSE06's, which may itself be too wide."], "caution": "The crystal's structure or ground state is in some doubt; see the notes after the results.", "values": {"surface_energy_J_per_m2": 0.14, "ionisation_energy_eV": 7.43, "electron_affinity_eV": 5.43, "ionisation_energy_hse06_eV": 8.1, "electron_affinity_hse06_eV": 5.07, "gap_at_face_eV": 2.0, "tensile_surface_stress_averaged_over_directions_N_per_m": 0.2, "outer_atoms_move_out_from_slab_middle_A": {"Cl": -0.04}}, "structure": {"cell": {"a": 13.476, "b": 6.176, "c": 9.123, "beta": 107.97}, "sites": [["Cs", "4e", 0, 0.158, 0.25], ["Au", "4c", 0.25, 0.25, 0], ["Cl", "8f", 0.0782, 0.3471, 0.9414], ["Cl", "8f", 0.2172, 0.0507, 0.6283]], "relaxed_in": "r²SCAN+rVV10", "starting_structure": "a calculated one from the Materials Project", "slab": {"atoms": 60, "thickness_A": 22.1, "surface_cell": {"a": 7.41, "b": 11.02, "gamma": 89.9}}}, "ground_state": {"method": "r²SCAN+rVV10", "program": "dft", "energy_above_hull_meV_per_atom": 0, "magnetic_order": "none"}, "notes_on_the_results": {"notes": ["The remaining notes are on the crystal's structure and ground state.", "Learned potentials relaxed some other structures of this formula and put them higher, and DFT didn't calculate them, so one may still be lower."]}, "run_times": {"this_property": ["The learned potential PET-OMat, first guess at the structure, which DFT may not use (12 atoms): 13 s on 4 vCPUs (AMD EPYC).", "The learned potential PET-OMat, screening and relaxations of candidate slabs, 3 runs (at most 128 atoms): from 88 s (1 face) to 9.8 min (14 faces) on 16 vCPUs (AMD EPYC), summing to 13 min.", "r²SCAN+rVV10 relaxation in a fixed cell, 8 runs (6 k-points, cell with vacuum): from 32 s (36 atoms, 5 steps) to 3.9 min (72 atoms, 17 steps) on 16 vCPUs (AMD EPYC), summing to 10 min.", "r²SCAN+rVV10 single point, 14 runs: from 6 s (24 atoms, 18 k-points) to 57 s (72 atoms, 8 k-points, cell with vacuum) on 16 vCPUs (AMD EPYC), summing to 6.6 min.", "r²SCAN+rVV10 single point, 3 runs: from 13 s (12 atoms, 48 k-points) to 36 s (36 atoms, 2 k-points, cell with vacuum) on 4 vCPUs (Intel Xeon), summing to 71 s.", "r²SCAN+rVV10 single point with band energies, 4 runs (cell with vacuum): from 62 s (60 atoms, 8 k-points, bands at 14 k-points) to 2.1 min (72 atoms, 6 k-points, bands at 17 k-points) on 16 vCPUs (AMD EPYC), summing to 6.1 min.", "r²SCAN+rVV10 single point with band energies (12 atoms, 30 k-points, bands at 1 k-point): 12 s on 4 vCPUs (Intel Xeon).", "HSE06 single point with band energies (12 atoms, 30 k-points, bands at 3 k-points): 19 s on 16 vCPUs (AMD EPYC).", "HSE06 single point, 4 runs (cell with vacuum): from 34 s (36 atoms, 2 k-points) to 1.8 min (48 atoms, 4 k-points) on 16 vCPUs (AMD EPYC), summing to 4.8 min.", "Together these used 11 vCPU-hours.", "These runs were for 4 cuts of its faces together."]}}